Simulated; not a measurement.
{"formula": "FrMn(HSO4)(SO4)·2H2O", "space_group": "P1", "property": "refractive index and optical absorption", "method": {"name": "r²SCAN+U by independent particles, moved to HSE06's gap, without excitons, local fields, phonons or spin–orbit coupling", "program": "dft", "known_error": "We have no test on magnets, and in our tests on 54 other crystals with direct gaps over 1.2 eV, it missed the refractive index measured below the gap by 3% on average."}, "notes": ["In a magnet one shift for all transitions is crude, and those within an ion's own shell, which colour many such crystals, are missing.", "The onsets share the error of HSE06's gap. We have no test on such salts of divalent manganese, and in our tests on ten ionic halides without moments, to which it gave 4 to 6 eV, HSE06 was 1.1 to 2.6 eV narrower than the measured band gap.", "The remaining notes are on the crystal's structure and ground state.", "Nearly all the compounds of Fr from which the hull is built are copies of like elements' compounds, so a missing competing phase is likelier than usual.", "In our tests on oxides of divalent Mn or Ni, the gap in r²SCAN with a U was mostly too narrow, by up to 1.8 eV.", "r²SCAN+U can choose the wrong magnetic order, or give one to a crystal that really has none."], "caution": "The crystal's structure or ground state is in some doubt; see the notes after the results.", "values": {"refractive_index_at_long_wavelengths": 1.56, "electronic_permittivity": 2.43, "refractive_index_at_589_nm": 1.57, "refractive_index_at_589_nm_by_polarisation": {"at 24° from c": 1.55, "at 41° from a": 1.57, "at 51° from b": 1.58}, "birefringence_at_long_wavelengths": 0.026, "birefringence_at_589_nm": 0.026, "abbe_number": 76, "onset_of_direct_absorption_at_1_per_μm_eV": 7.45, "onset_above_band_gap_eV": 1.94, "onset_of_direct_absorption_at_10_per_μm_eV": 7.92, "direct_absorption_at_589_nm_per_μm": 0, "efficiency_of_an_ideal_solar_cell_0.5_μm_thick_by_direct_absorption_percent": 0.0}, "structure": {"cell": {"a": 4.966, "b": 5.921, "c": 8.489, "alpha": 102.37, "beta": 91.79, "gamma": 92.97}, "sites": [["Fr", "1a", 0.0016, 0.0223, 0.0102], ["Mn", "1a", -0.0233, 0.9666, 0.5168], ["H", "1a", -0.0623, 0.5837, 0.6559], ["H", "1a", 0.2522, 0.6217, 0.6421], ["H", "1a", 0.4991, 0.5431, 0.0204], ["H", "1a", 0.7284, 0.3254, 0.4268], ["H", "1a", 1.0181, 0.3453, 0.3661], ["S", "1a", 0.4453, 0.686, 0.2773], ["S", "1a", 0.5001, 0.2658, 0.7336], ["O", "1a", 0.0827, 0.6984, 0.6478], ["O", "1a", 0.2941, 0.8875, 0.3447], ["O", "1a", 0.3102, 0.4639, 0.2809], ["O", "1a", 0.2054, 0.2176, 0.6994], ["O", "1a", 0.4658, 0.701, 0.0957], ["O", "1a", 0.5513, 0.3236, 0.9122], ["O", "1a", 0.7219, 0.7067, 0.3463], ["O", "1a", 0.5905, 0.4624, 0.6626], ["O", "1a", 0.6424, 0.0549, 0.6682], ["O", "1a", 0.8759, 0.2339, 0.3831]], "relaxed_in": "r²SCAN+U (U = 1.7 eV on Mn)", "starting_structure": "a guess, made by putting other elements into another crystal's structure, with its cell estimated from like compounds, by learned potentials and a fit to DFT's volumes"}, "ground_state": {"method": "r²SCAN+U", "program": "dft", "energy_above_hull_meV_per_atom": 4, "magnetic_order": "ferromagnetic", "kind_of_order_is_decided_in_this_method": false}, "notes_on_the_results": {"notes": ["Every transition is moved up by 1.07 eV, which makes the least direct gap 5.60 eV, as in HSE06. The band gap in HSE06 is 5.51 eV, and without phonons nothing is absorbed between the two.", "The transition across r²SCAN+U's least direct gap, at Γ, is forbidden or nearly so: its Kane energy 2|p|²/m is under 0.01 eV. The first transition at that point whose mean Kane energy is 1 eV or more lies 2.42 eV higher.", "Direct absorption that is under 1 per μm, but can still matter in a thick piece, begins at the least direct gap of 5.60 eV.", "Some polarisation reaches 1 per μm at 7.31 eV, and at 7.62 eV all of them do, a spread of 0.31 eV. The first polarisation lies at 40° from c and the last at 32° from b, 81° apart.", "Up to 13 eV, the mean ε₂, smoothed by 0.1 eV, has peaks of 0.42 at 8.0 eV and 2.6 at 11.5 eV.", "The remaining notes are on the crystal's structure and ground state.", "The crystal's relaxation moved far from the starting structure.", "The magnetic order is undecided, since the lowest states are too close to rank with confidence.", "The gap depends on the order: in r²SCAN+U and on the same k-points, another state, with opposed spins and no net moment, has a gap that is 0.20 eV wider."]}, "run_times": {"this_property": ["HSE06 single point with band energies (19 atoms, 24 k-points, bands at 4 k-points, spin-polarised): 42 s on 16 vCPUs (Intel Xeon).", "r²SCAN+U single point with independent-particle optics, 2 runs (19 atoms, 192 k-points, spin-polarised): 3.7 min (1 k-point for the optics, 40 empty bands) and 11 min (59 empty bands, k·p interpolation between the k-points) on 16 vCPUs (Intel Xeon).", "Together these used 4.0 vCPU-hours."]}}